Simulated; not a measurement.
{"formula": "YSe2Cl2", "space_group": "C2/m", "property": "Bader charges", "method": {"name": "r²SCAN+rVV10, with Bader's analysis of the density", "program": "our DFT code", "known_error": "In our tests on over 100 crystals, our DFT code's and VASP's mean charges of an element differed by 0.01 e in the median, and by about 0.3 e at most, in perchlorates, where our DFT code's match a calculation with all the electrons."}, "notes": ["A Bader charge is not an oxidation state: in a salt it's usually smaller, and in an alloy it also counts how the atoms share the space.", "Our own script averages the atoms' charges, and gives any maximum of the density on a bond between two like atoms of a non-metal or metalloid to those atoms."], "caution": "The crystal's structure or ground state is in some doubt; see the notes after the results.", "values": {"mean_charges_e": {"Y": 2.07, "Se": -0.3, "Cl": -0.74}, "mean_basin_volumes_Å3": {"Y": 14.1, "Se": 33.5, "Cl": 31.8}}, "structure": {"cell": {"a": 6.908, "b": 13.65, "c": 6.754, "beta": 110.45}, "sites": [["Y", "4g", 0, 0.1704, 0], ["Se", "4i", 0.1087, 0, 0.3003], ["Se", "4i", 0.2912, 0, 0.0793], ["Cl", "8j", 0.2063, 0.2228, 0.7421]], "relaxed_in": "r²SCAN+rVV10", "starting_structure": "a calculated one from the Open Quantum Materials Database"}, "ground_state": {"method": "r²SCAN+rVV10", "program": "our DFT code", "energy_above_hull_meV_per_atom": 78, "magnetic_order": "none"}, "notes_on_the_results": {"notes": ["The basins leave out 3% of the cell, where the density is under 0.001 electrons per bohr³.", "The remaining notes are on the crystal's structure and ground state.", "At its size, the gap in r²SCAN+rVV10 is typically 20 to 40% too narrow, by our tests, and can be under half the real one."]}, "run_times": {"this_property": ["Our DFT code, r²SCAN+rVV10 single point with Bader charges (10 atoms, 135 k-points): 25 s on 16 vCPUs (Intel Xeon)."]}}